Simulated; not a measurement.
{"formula": "Ho2FeC4", "space_group": "Ibam", "property": "orbital make-up of the electronic states", "method": {"name": "r²SCAN, with Löwdin's projections of the states", "program": "our DFT code", "known_error": "In our tests on 61 crystals, our DFT code and VASP agreed within 0.05 eV on a centre and 1 point on a share nine times in ten, but another choice of orbitals often changes a share by 10 to 60% of itself, and typically moves a centre by 0.1 eV, or by 0.3 for an early metal's d and 0.7 for a metal's p."}, "notes": ["Our DFT code projects the states on free atoms' orbitals, made orthogonal by Löwdin's method, and our own script averages over energy, so counts and shares are approximate.", "A shell's centre is the mean energy of the middle 80% of its filled states, over all its element's atoms, and its marks are the means around their 10% and 90% points. Its count includes its share of the bonds, so a formally empty shell has one too.", "Energies are from the Fermi level, and states are counted down to −12 eV, or −17 for Ho 5d and C 2p. A shell may have gaps between its marks, so its centre is a mean and needn't be a level. Weight in a distant band can pull a mark far out, and the centre too.", "Densities of states are of both spins, and are converged to about 5%, except beside narrow peaks and in dips. Those at the Fermi level are averaged over about 0.1 eV, so beside a steep edge they take in its tail.", "The rest of the states lies in shells that aren't named, such as most elements' outer s, or in no orbital, as between the atoms. Most metals' empty p shells aren't projected on, so their neighbours' counts and shares take in part of that weight.", "The d shell of Ho is wide enough to take in part of the neighbours' states, so its weight in the filled states and at the Fermi level can be too high.", "The remaining notes are on the crystal's structure and ground state.", "Ho is calculated as trivalent, with its 4f electrons held in the core, so their moment and levels are left out. Its PAW file is pslibrary's, regenerated with an added f projector that was set by agreement with VASP."], "caution": "The crystal's structure or ground state is in some doubt; see the notes after the results.", "values": {"filled_shells": {"Ho 5d": {"electrons_per_atom": 1.9, "centre_eV": -3.87, "lower_mark_eV": -11.1, "upper_mark_eV": -0.9}, "Fe 3d": {"electrons_per_atom": 6.8, "centre_eV": -2.13, "lower_mark_eV": -5.9, "upper_mark_eV": -0.7}, "C 2p": {"electrons_per_atom": 3.2, "centre_eV": -4.79, "lower_mark_eV": -9.8, "upper_mark_eV": -1.3}}, "states_at_the_fermi_level_per_eV_per_atom": 0.03, "mean_states_per_eV_per_atom_in_ranges_from_the_fermi_level": {"−1.5 to 0 eV": 0.52, "−0.3 to 0 eV": 0.12, "0 to 0.3 eV": 0.032, "0 to 1.5 eV": 0.3}, "shares_at_the_fermi_level_percent": {"Fe 3d": 40, "C 2p": 32, "Ho 5d": 24, "the rest": 4}, "states_at_the_fermi_level_per_eV_per_atom_of_its_element": {"Ho 5d": 0.025, "Fe 3d": 0.083, "C 2p": 0.017}}, "structure": {"cell": {"a": 7.434, "b": 9.533, "c": 4.981}, "sites": [["Ho", "8j", 0.157, 0.3557, 0], ["Fe", "4a", 0, 0, 0.25], ["C", "8j", 0.1619, 0.6289, 0], ["C", "8j", 0.166, 0.0779, 0]], "relaxed_in": "r²SCAN", "starting_structure": "a calculated one from the Materials Project"}, "ground_state": {"method": "r²SCAN", "program": "our DFT code", "energy_above_hull_meV_per_atom": 0, "magnetic_order_without_4f_moments": "antiferromagnetic"}, "notes_on_the_results": {"notes": ["Within 1.5 eV of the Fermi level the density of states, per eV and atom and averaged over about 0.1 eV, is highest (0.85) at −1.40 eV. It stays above half of that from −2.08 to −0.53 eV, which reaches beyond those 1.5 eV. Within 1.5 eV of the Fermi level it is lowest (0.021) at +0.10 eV.", "The remaining notes are on the crystal's structure and ground state.", "DFT often gives a metal weak moments, outside its 4f shells, that the real one lacks, so this one's may not be real."]}, "run_times": {"this_property": ["Our DFT code, r²SCAN single point with density of states (28 atoms, 192 k-points, 1,176-point k-mesh for the density of states, spin-polarised): 9.1 min on 16 vCPUs (AMD EPYC)."]}}